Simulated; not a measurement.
{"formula": "SrAl2O4", "space_group": "P6_122", "property": "lattice thermal conductivity", "of": {"temperature_K": 300}, "method": {"name": "harmonic phonons by finite displacements in r²SCAN", "program": "Our DFT code for the forces and phonopy 4.13 for the interpolation, with our own scripts for the force constants and sums", "known_error": "In our tests of r²SCAN, 11 of 136 crystals with a measured structure had an imaginary mode, and in 7 crystals whose lowest mode was at 20i to 73i cm⁻¹, VASP's lay within 9 cm⁻¹ of it."}, "notes": ["The remaining notes are on the crystal's structure and ground state.", "The gap in r²SCAN is typically 20 to 30% too narrow, by our tests."], "caution": "Some of these results are doubtful; see the notes after them.", "values": {"conductivity_W_per_m_K": null}, "structure": {"cell": {"a": 5.131, "c": 25.206}, "sites": [["Sr", "6b", -0.0018, -0.0036, 0.25], ["Al", "12c", 0.2931, 0.6427, 0.6487], ["O", "6a", 0.6616, 0, 0], ["O", "6b", 0.4201, 0.8402, 0.25], ["O", "12c", 0.0096, 0.3692, 0.1837]], "relaxed_in": "r²SCAN", "starting_structure": "a calculated one from the Alexandria database"}, "ground_state": {"method": "r²SCAN", "program": "our DFT code", "energy_above_hull_meV_per_atom": 11, "magnetic_order": "none"}, "notes_on_the_results": {"notes": ["No conductivity was calculated, since the Boltzmann equation needs every phonon to be real.", "There are imaginary modes at 4 of the 4 wavevectors that were calculated. The lowest calculated mode is 59i cm⁻¹ at Γ. It has 76% of its kinetic energy on O and 19% on Sr. O moves furthest. So the crystal would distort at 0 K, unless zero-point motion prevents it. Heat can make such a structure stable, which harmonic phonons can't show.", "The remaining notes are on the crystal's structure and ground state.", "The crystal lies 11 meV per atom above another structure of this formula, a measured one (COD 2002284) in space group P2_1."]}, "run_times": {"this_property": ["Our DFT code, r²SCAN single point, 101 runs: from 25 s (42 atoms, 72 k-points) to 1.9 min (84 atoms, 36 k-points) on 16 vCPUs (AMD EPYC), summing to 2.0 h.", "Our DFT code, r²SCAN DFPT permittivity and Born charges with their ground state (42 atoms, 25 k-points, further k-points of its own for the field's response): 46 s on 16 vCPUs (AMD EPYC).", "phonopy, phonon spectrum and thermal properties from given force constants (42 atoms): 9 s on 4 vCPUs (AMD EPYC).", "phonopy, phonon density of states from given force constants (42 atoms): 4 s on 4 vCPUs (AMD EPYC).", "Together these used 32 vCPU-hours."]}}